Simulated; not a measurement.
{"formula": "CuSeO3", "space_group": "P2_1/c", "property": "lattice thermal conductivity", "of": {"temperature_K": 300}, "method": {"name": "the phonons' Boltzmann equation with three-phonon, four-phonon and isotope scattering but none by spins, and wave-like tunnelling between branches, on forces from r²SCAN+rVV10", "program": "The DFT code, phono3py 4.13 and FourPhonon 1.3, with our own scripts for the force constants", "known_error": "In our test of r²SCAN near 300 K on 44 crystals that are bonded in three dimensions, it lay typically 13% above single crystals' measured values and 50% above polycrystals', and one in ten was off by a factor of 2. None of those was a metal or a magnet, or held hydrogen."}, "notes": ["The crystal is taken as perfectly ordered, and any mixing of its elements on one kind of site, as in a solid solution, would usually lower the conductivity, and greatly if their masses differ widely.", "The conductivity is a mean over directions, for the perfect lattice as it is at 0 K, whether or not that survives to this temperature.", "The force constants were fitted to the forces in 70 randomly displaced supercells, with Born charges found by perturbation theory with PBEsol+U, on the crystal as relaxed in that, with a U of 7 eV on Cu.", "The forces are those of the antiferromagnetic state that was calculated, at 0 K. Heat that the spins carry is left out, and so is their scattering of phonons. That scattering would lower the lattice's part, above all where the spins are disordered. In our test at 300 K, MnF₂, MnO and MnTe, and NiO and Fe₂O₃ with a U, came out at 0.7 to 1.4 times their measured conductivities, but Cr₂O₃ at 3.4 times.", "The strongest bonds set the cubic forces' share, which says little of a loosely held atom.", "The carriers' medians are weighted by the heat that each mode carries, and that of the free path needn't be the product of the other two. These medians follow whichever modes still carry the heat, so more scattering can raise them.", "The carriers' speed along a direction is only its part that way, and the figures that name no direction are of the mean.", "Branches are counted from the lowest at each wavevector.", "The phonons' mesh has 315 wavevectors, and a listed mode's share of the heat is that of all its equivalent wavevectors together. The modes nearest Γ also stand for the longer waves that the mesh misses, so their shares, and those of the lowest frequencies, depend on the mesh.", "Tunnelling between branches is in the conductivity, and is left out of the shares of the heat and of the medians.", "The heat capacity and the diffusivity too are the vibrations' alone.", "Wavevectors q are in the reciprocal axes of the conventional cell.", "The remaining notes are on the crystal's structure and ground state.", "A crystal with this formula and space group has been made, but this one began from another, predicted structure, and needn't have the same arrangement of atoms.", "r²SCAN binds monovalent Cu in oxides too weakly against divalent Cu and the metal, by about 0.1 eV for each Cu atom in our test against measurement. So it makes Cu₂O unstable against CuO and Cu, though the real one is stable.", "Without a U, the gap in r²SCAN+rVV10 of a compound with moments on an open d shell can be several times too narrow.", "r²SCAN+rVV10 can choose the wrong magnetic order, or give one to a crystal that really has none."], "caution": "The crystal's structure or ground state is in some doubt; see the notes after the results.", "values": {"conductivity_W_per_m_K": 4.4, "conductivity_by_axis_W_per_m_K": {"a": 4.3, "b": 4.4, "c": 6.5}, "principal_conductivities_W_per_m_K": [2.5, 4.4, 6.5], "isotopically_pure_conductivity_W_per_m_K": 4.5, "conductivity_in_100_nm_grains_W_per_m_K": 3.2, "conductivity_by_axis_within_one_100_nm_grain_W_per_m_K": {"a": 2.9, "b": 3.3, "c": 4.6}, "frequency_below_which_heat_is_carried_in_100_nm_grains_cm-1": {"50%": 60, "90%": 192}, "percent_of_heat_by_the_lowest_three_branches_in_100_nm_grains": 67, "lattice_thermal_diffusivity_mm2_per_s": 1.9, "isochoric_heat_capacity_MJ_per_m3_K": 2.38, "heat_carriers": {"median_free_path_nm": 33, "median_speed_km_per_s": 2.1, "median_lifetime_ps": 12, "percent_of_heat_capacity_that_carries_half_the_heat": 1.2}, "heat_carriers_along_the_best_direction": {"median_speed_km_per_s": 2.0, "median_lifetime_ps": 11, "percent_of_heat_capacity_that_carries_half_the_heat": 0.74}, "heat_carriers_along_the_worst_direction": {"median_speed_km_per_s": 1.4, "median_lifetime_ps": 16, "percent_of_heat_capacity_that_carries_half_the_heat": 0.45}, "frequency_below_which_heat_is_carried_cm-1": {"50%": 49, "90%": 153}, "percent_of_heat_by_frequency_cm-1": {"0 to 25": 14, "25 to 50": 38, "50 to 75": 23, "75 to 100": 8, "100 to 125": 4, "125 to 150": 3, "150 to 175": 3, "175 to 200": 1, "200 to 225": 2, "225 to 250": 1, "over 250": 4}, "percent_of_heat_by_branch": {"1": 31, "2": 28, "3": 17, "4": 4, "5": 2, "6": 2, "7 to 60": 16}, "modes_that_carry_the_most_heat": [{"branch": 1, "at": "q = (1/9, 0, −1/7)", "equivalent_wavevectors": 2, "frequency_cm-1": 16, "speed_km_per_s": 2.1, "lifetime_ps": 120, "percent_of_heat": 2.3}, {"branch": 2, "at": "q = (1/9, 1/5, −1/7)", "equivalent_wavevectors": 4, "frequency_cm-1": 27, "speed_km_per_s": 2.4, "lifetime_ps": 50, "percent_of_heat": 2.2}, {"branch": 2, "at": "q = (1/9, 1/5, 0)", "equivalent_wavevectors": 4, "frequency_cm-1": 31, "speed_km_per_s": 3.1, "lifetime_ps": 29, "percent_of_heat": 2.1}, {"branch": 2, "at": "q = (1/9, 0, −1/7)", "equivalent_wavevectors": 2, "frequency_cm-1": 23, "speed_km_per_s": 3.2, "lifetime_ps": 50, "percent_of_heat": 2.1}, {"branch": 3, "at": "q = (1/9, 0, −1/7)", "equivalent_wavevectors": 2, "frequency_cm-1": 34, "speed_km_per_s": 4.8, "lifetime_ps": 23, "percent_of_heat": 2.1}, {"branch": 1, "at": "q = (1/9, 0, 0)", "equivalent_wavevectors": 2, "frequency_cm-1": 17, "speed_km_per_s": 2.0, "lifetime_ps": 110, "percent_of_heat": 2.0}, {"branch": 2, "at": "q = (0, 0, 1/7)", "equivalent_wavevectors": 2, "frequency_cm-1": 25, "speed_km_per_s": 3.1, "lifetime_ps": 43, "percent_of_heat": 1.9}, {"branch": 2, "at": "q = (0, 1/5, 0)", "equivalent_wavevectors": 2, "frequency_cm-1": 26, "speed_km_per_s": 3.4, "lifetime_ps": 37, "percent_of_heat": 1.9}], "heat_capacity_weighted_anharmonic_linewidth_percent_of_frequency": 2.4, "cubic_forces_at_classical_thermal_displacements_percent_of_harmonic": 16, "four_phonon_percent_of_heat_carrying_phonons_scattering": 7, "tunnelling_percent_of_conductivity": 8}, "structure": {"cell": {"a": 5.333, "b": 8.785, "c": 7.47, "beta": 130.18}, "sites": [["Cu", "4e", 0.1134, 0.0174, 0.3609], ["Se", "4e", 0.3175, 0.7031, 0.611], ["O", "4e", 0.0547, 0.1388, 0.1251], ["O", "4e", 0.1971, 0.6096, 0.1124], ["O", "4e", 0.3648, 0.6321, 0.8443]], "relaxed_in": "r²SCAN+rVV10", "starting_structure": "a calculated one from the Alexandria database"}, "ground_state": {"method": "r²SCAN+rVV10", "program": "dft", "energy_above_hull_meV_per_atom": 18, "magnetic_order": "antiferromagnetic"}, "notes_on_the_results": {"notes": ["The direction of the lowest principal value lies 3° from the normal to b and c.", "The conductivity would be 7% higher without four-phonon scattering, and unchanged in the relaxation-time approximation.", "Our own correction for the longest sound waves, which phono3py's mesh samples poorly, gives 13% of the conductivity.", "The grains' walls are taken to scatter every phonon. The conductivity in grains includes 0.36 W/(m K) of tunnelling, which was calculated again with the walls' scattering added to the modes' widths. The values by axis within one grain include tunnelling.", "Tunnelling isn't calculated again for the mean values without four-phonon scattering and with one isotope of each element, but is held at 0.36 W/(m K).", "By the fitted force constants, the lowest optical mode at Γ is 85 cm⁻¹, with 68% of its kinetic energy on Cu, 22% on O and 10% on Se; and the lowest mode of the waves that double the cell, at q = (0, 1/2, 0), is 39 cm⁻¹, with 45% of its kinetic energy on Se, 30% on Cu and 25% on O. Under 40 cm⁻¹ the fit can be off by tens of cm⁻¹, and can hide a weak instability. A mode can be low because its atoms are heavy, so these shares needn't show which atom is held most loosely.", "A separate calculation of its harmonic spectrum, by frozen waves, found no imaginary mode at its own wavevectors.", "The remaining notes are on the crystal's structure and ground state.", "The crystal's strongest bonds, judged by their lengths, formed layers before its relaxation, and now form a three-dimensional network.", "The crystal lies 18 meV per atom above another structure of this formula, one from the Materials Project in space group Pbca."]}, "run_times": {"this_property": ["Drawing of randomly displaced supercells: 2 s on 4 vCPUs (AMD EPYC).", "r²SCAN+rVV10 single point, 74 runs (spin-polarised): from 11 s (60 atoms, 6 k-points) to 1.7 min (100 atoms, 6 k-points) on 16 vCPUs, summing to 45 min.", "PBEsol+U single point, 4 runs (20 atoms, spin-polarised): from 20 s (24 k-points, light settings) to 32 s (36 k-points) on 4 vCPUs (Intel Xeon), summing to 1.7 min.", "PBEsol+U single point (20 atoms, 150 k-points, spin-polarised): 20 s on 16 vCPUs (AMD EPYC).", "PBEsol+U search for the lowest filling of the orbitals, 2 runs (20 atoms, spin-polarised, light settings): 17 s (8 k-points) and 30 s (12 k-points) on 4 vCPUs (Intel Xeon).", "PBEsol+U relaxation (20 atoms, 36 k-points, spin-polarised, 8 steps): 19 s on 16 vCPUs (AMD EPYC).", "PBEsol+U single point with band energies, 3 runs (20 atoms, 150 k-points, spin-polarised): from 20 s (bands at 17 k-points) to 83 s (bands at 94 k-points) on 16 vCPUs, summing to 2.2 min.", "PBEsol+U DFPT permittivity and Born charges with their ground state (20 atoms, 60 k-points, further k-points of its own for the field's response, spin-polarised): 4.4 min on 16 vCPUs (Intel Xeon).", "phono3py and FourPhonon, phonon Boltzmann transport with three-phonon scattering and randomly sampled four-phonon processes, after a fit of force constants to given forces (20 atoms, 315 three-phonon q-points): 8.6 min on 16 vCPUs (AMD EPYC).", "Together these used 16 vCPU-hours."]}}